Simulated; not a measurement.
{"formula": "Cu2MoO4", "space_group": "Fddd", "property": "point defect", "of": {"defect": "N on O's site"}, "method": {"name": "HSE06 supercell at one k-point, with the atoms held where r²SCAN left them after a search in PBEsol, and corrected for its size", "program": "VASP 6.6.1, with our DFT code for the band gap and the permittivities, and pydefect 0.10.1 for the correction"}, "notes": ["Charges from +1 to −1 were calculated, in a supercell of 70 atoms whose images lie 9.9 Å apart. There, at one mean-value k-point, away from Γ, VASP relaxed ten defect structures with PBEsol, and then, with r²SCAN, the best at each charge that the defect held. A relaxation stops, often at its first step in the second functional, once it is predicted to gain under 4 meV more in the first or 8 meV in the second, and that gain is counted. One that runs out of steps may have up to 50 meV left. The size correction (after Kumagai and Oba) uses a static permittivity of 7.4 to 9.7 by axis.", "Only the nearest neighbours are listed, so longer bonds may be left out.", "In such a compound of Mo, HSE06's gap may be too wide as well as too narrow, and the levels' depths err with it.", "The remaining notes are on the crystal's structure and ground state.", "r²SCAN binds monovalent Cu in oxides too weakly against divalent Cu and the metal, by about 0.1 eV for each Cu atom in our test against measurement. So it makes Cu₂O unstable against CuO and Cu, though the real one is stable.", "r²SCAN puts Cu's and Ag's filled d levels too high, so such a compound's gap is typically 0.8 to 1.5 eV too narrow, and can close."], "caution": "Some of these results are doubtful; see the notes after them.", "values": {"host_band_gap_eV": 2.54, "stable_charges": [0, -1], "transition_levels": [{"charges": "0/-1", "above_valence_band_eV": 0.85, "below_conduction_band_eV": 1.69}]}, "structure": {"origin_choice": 2, "cell": {"a": 8.917, "b": 9.26, "c": 9.949}, "sites": [["Cu", "16g", 0.125, 0.125, 0.4927], ["Mo", "8a", 0.125, 0.125, 0.125], ["O", "32h", -0.0133, 0.267, 0.4833]], "relaxed_in": "r²SCAN", "starting_structure": "a calculated one from the Open Quantum Materials Database"}, "ground_state": {"method": "r²SCAN", "program": "our DFT code", "energy_above_hull_meV_per_atom": 52, "magnetic_order": "none"}, "notes_on_the_results": {"notes": ["VASP then ran HSE06 on three of the defect's structures and on the perfect cell, with the atoms held. Those are the states that were stable in r²SCAN or might become so, and the hybrid hasn't tested any other charge. The valence-band top is the perfect cell's highest level, moved by r²SCAN's step from its k-point to the true top, and the gap of 2.5 eV is HSE06's by our DFT code.", "As the Fermi level rises through the gap, the defect's charge goes from 0 to −1. (0/−1) lies 0.85 eV above the valence-band top and 1.69 eV below the conduction-band bottom. No positive state was found to be stable in the gap.", "Counting from the valence-band top, the study from r²SCAN's energies, in the same gap, has (0/−1) at 0.90 eV.", "At a charge of −1, it has 1 Mo at 1.77 Å and 2 Cu at 1.80 to 1.92 Å, where O had 1 Mo at 1.78 Å and 1 Cu at 1.81 Å, and one Cu atom has moved 1.1 Å towards the defect's site. At a charge of 0, with one unpaired electron and 61% of the atoms' spin on one Cu, it has 2 Cu at 1.80 to 1.93 Å and 1 Mo at 1.81 Å, where O had 1 Mo at 1.78 Å and 1 Cu at 1.81 Å, and one Cu atom has moved 0.9 Å towards the defect's site.", "At a charge of −1, HSE06 leaves a force of 1.4 eV/Å, net of any in the perfect cell, on an atom, so that state might gain up to some tenths of an eV by relaxing.", "The remaining notes are on the crystal's structure and ground state.", "The crystal's relaxation moved far from the starting structure."], "on_the_method": {"known_error": "Only two deep acceptors' levels were checked, which were 0.06 and 0.13 eV deeper than measured."}}, "run_times": {"this_property": ["Our DFT code, r²SCAN single point (14 atoms, 4×4×4 k-mesh): 17 s on 4 vCPUs (Intel Xeon Platinum 8259CL).", "Our DFT code, HSE06 single point with band energies (14 atoms, 4×4×4 k-mesh, bands at 2 k-points): 68 s on 16 vCPUs (AMD EPYC).", "Our DFT code, r²SCAN single point with band energies (14 atoms, 5×5×5 k-mesh, bands at 4 k-points): 36 s on 4 vCPUs (AMD EPYC 7R43).", "Our DFT code, r²SCAN DFPT Γ-point phonons, permittivity and Born charges with their ground state (14 atoms, 75 k-points, further k-points of its own for the field's response): 2.5 min on 4 vCPUs (Intel Xeon 6975P-C).", "pydefect, finite-size charge corrections, 17 runs: 2 to 3 s each on 4 vCPUs, summing to 41 s.", "Its runs, timed or not, include those on the perfect crystal, and the semilocal search for the defect's structures."]}}